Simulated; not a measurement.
{"material": "amorphous Y₀.₉Nb₀.₁O₁.₆ on GaN", "family": "amorphous insulators on GaN and silicon carbide", "design": {"channel": "GaN", "host": "Y", "guest": "Nb", "share": 0.1, "nitrogen": 0}, "what": "one periodic stack of amorphous Y₀.₉Nb₀.₁O₁.₆ and GaN(0001), with two interfaces", "formula": "Ga120Nb4Y36H18N120O73", "method": "Quenched from the melt with the learned potential PET-MAD, and partly relaxed in r²SCAN with the channel's inner planes held. The barriers use this stack's line-up, HSE06 edges for the channel, and dielectric-dependent PBE0 edges for the vibrating glass. The channel is two mirrored halves, whose backs are capped with hydrogen and face each other across a gap.", "check_against_measurements": {"summary": "Barriers for holes were compared with 18 photoemission values from three groups, mostly of simple oxides on GaN. A change of insulator within one group's values was 0.63 eV off, against 1.03 eV for predicting no change, but among the metal oxides alone it was hardly better than predicting no change. Barriers for electrons failed the same check (1.6 eV off, no better than no change), and oxynitrides, the interface's own dipole and the other properties are unchecked.", "properties": {"barrier for holes": {"bar": "missed, with an error in a change of 0.63 eV, where 0.5 was allowed and predicting no change gives 1.03", "least_change_taken_as_resolved": "0.65 eV"}}, "failed": {"barrier for electrons": "an error in a change of 1.63 eV, against a bar of 0.50 and 1.60 for predicting no change"}}, "known_limit": "Against 12 measured cases on GaN and SiC, ten of this method's conduction edges were within about 0.8 eV, as often high as low. MgO's was about 3 eV too low, and that of an oxide of Al and Ti 1.5 eV too high. So a change in the barrier for electrons between insulators was no better than predicting none.", "caveats": ["By our own rule, a cell is partly crystallised if its cations' strongest Bragg peak is over half a perfect crystal's. Glassy ones have 0.15 to 0.4 of it, and some lie between.", "The hybrid's gaps of these glasses can miss those of real films by about 2 eV either way. Silica's is 9.9 eV against a measured 8.9 (Afanas'ev and Stesmans, 2000), and MgO's barriers on GaN are 2.3 eV for holes and 0.1 for electrons, against a measured 1.2 and 2.8 (Supardan and colleagues, 2019)."], "quench_ps": 13.8, "partly_crystallised": false, "strongest_bragg_peak_of_the_cations": 0.312, "barriers_ev": {"electrons": 1.18, "holes": 1.354}, "r2scan_gap_at_one_k_point_ev": 2.278, "largest_force_left_ev_angstrom": 0.576, "structure_from_learned_potential": {"lattice_angstrom": [[9.567, 5.524, 0.0], [-9.567, 5.524, 0.0], [0.0, 0.0, 45.801]], "sites_fractional": [["Ga", 0.9992, 0.5034, 0.6126], ["Ga", 0.1709, 0.8414, 0.6122], ["Ga", 0.9921, 0.9929, 0.6138], ["Ga", 0.173, 0.3355, 0.6118], ["Ga", 0.3376, 0.6651, 0.6118], ["Ga", 0.3346, 0.1683, 0.6118], ["Ga", 0.5049, 0.5027, 0.611], ["Ga", 0.6646, 0.8392, 0.6145], ["Ga", 0.4991, 0.001, 0.6112], ["Ga", 0.6713, 0.3343, 0.616], ["Ga", 0.8334, 0.6665, 0.6144], ["Ga", 0.8377, 0.1661, 0.6123], ["N", 0.1691, 0.6699, 0.5996], ["N", 0.3355, 0.0042, 0.5972], ["N", 0.1634, 0.1631, 0.5994], ["N", 0.3364, 0.4991, 0.5972], ["N", 0.4984, 0.8344, 0.5983], ["N", 0.5046, 0.3335, 0.5996], ["N", 0.67, 0.6727, 0.5993], ["N", 0.8329, 0.9997, 0.5981], ["N", 0.67, 0.1682, 0.5993], ["N", 0.8324, 0.5006, 0.5991], ["N", 0.9998, 0.8316, 0.5991], ["N", 0.0048, 0.3376, 0.5993], ["Ga", 0.167, 0.6672, 0.5564], ["Ga", 0.3335, 0.0004, 0.5553], ["Ga", 0.1658, 0.1656, 0.5563], ["Ga", 0.3336, 0.4998, 0.5552], ["Ga", 0.5005, 0.8336, 0.5559], ["Ga", 0.5015, 0.3333, 0.5564], ["Ga", 0.6679, 0.6685, 0.5565], ["Ga", 0.8333, 0.9998, 0.556], ["Ga", 0.6674, 0.1676, 0.5565], ["Ga", 0.8327, 0.5, 0.5565], ["Ga", 0.9995, 0.8328, 0.5564], ["Ga", 0.0006, 0.334, 0.5562], ["N", 0.0, 0.5, 0.5419], ["N", 0.1667, 0.8333, 0.5419], ["N", 0.0, 0.0, 0.5419], ["N", 0.1667, 0.3333, 0.5419], ["N", 0.3333, 0.6667, 0.5419], ["N", 0.3333, 0.1667, 0.5419], ["N", 0.5, 0.5, 0.5419], ["N", 0.6667, 0.8333, 0.5419], ["N", 0.5, 0.0, 0.5419], ["N", 0.6667, 0.3333, 0.5419], ["N", 0.8333, 0.6667, 0.5419], ["N", 0.8333, 0.1667, 0.5419], ["Ga", 0.0, 0.5, 0.4992], ["Ga", 0.1667, 0.8333, 0.4992], ["Ga", 0.0, 0.0, 0.4992], ["Ga", 0.1667, 0.3333, 0.4992], ["Ga", 0.3333, 0.6667, 0.4992], ["Ga", 0.3333, 0.1667, 0.4992], ["Ga", 0.5, 0.5, 0.4992], ["Ga", 0.6667, 0.8333, 0.4992], ["Ga", 0.5, 0.0, 0.4992], ["Ga", 0.6667, 0.3333, 0.4992], ["Ga", 0.8333, 0.6667, 0.4992], ["Ga", 0.8333, 0.1667, 0.4992], ["N", 0.1667, 0.6667, 0.4852], ["N", 0.3333, 1.0, 0.4852], ["N", 0.1667, 0.1667, 0.4852], ["N", 0.3333, 0.5, 0.4852], ["N", 0.5, 0.8333, 0.4852], ["N", 0.5, 0.3333, 0.4852], ["N", 0.6667, 0.6667, 0.4852], ["N", 0.8333, 1.0, 0.4852], ["N", 0.6667, 0.1667, 0.4852], ["N", 0.8333, 0.5, 0.4852], ["N", 0.0, 0.8333, 0.4852], ["N", 1.0, 0.3333, 0.4852], ["Ga", 0.1667, 0.6667, 0.4425], ["Ga", 0.3333, 1.0, 0.4425], ["Ga", 0.1667, 0.1667, 0.4425], ["Ga", 0.3333, 0.5, 0.4425], ["Ga", 0.5, 0.8333, 0.4425], ["Ga", 0.5, 0.3333, 0.4425], ["Ga", 0.6667, 0.6667, 0.4425], ["Ga", 0.8333, 1.0, 0.4425], ["Ga", 0.6667, 0.1667, 0.4425], ["Ga", 0.8333, 0.5, 0.4425], ["Ga", 0.0, 0.8333, 0.4425], ["Ga", 1.0, 0.3333, 0.4425], ["N", 0.0, 0.5, 0.4285], ["N", 0.1667, 0.8333, 0.4285], ["N", 0.0, 0.0, 0.4285], ["N", 0.1667, 0.3333, 0.4285], ["N", 0.3333, 0.6667, 0.4285], ["N", 0.3333, 0.1667, 0.4285], ["N", 0.5, 0.5, 0.4285], ["N", 0.6667, 0.8333, 0.4285], ["N", 0.5, 0.0, 0.4285], ["N", 0.6667, 0.3333, 0.4285], ["N", 0.8333, 0.6667, 0.4285], ["N", 0.8333, 0.1667, 0.4285], ["Ga", 0.0, 0.5, 0.3858], ["Ga", 0.1667, 0.8333, 0.3858], ["Ga", 0.0, 0.0, 0.3858], ["Ga", 0.1667, 0.3333, 0.3858], ["Ga", 0.3333, 0.6667, 0.3858], ["Ga", 0.3333, 0.1667, 0.3858], ["Ga", 0.5, 0.5, 0.3858], ["Ga", 0.6667, 0.8333, 0.3858], ["Ga", 0.5, 0.0, 0.3858], ["Ga", 0.6667, 0.3333, 0.3858], ["Ga", 0.8333, 0.6667, 0.3858], ["Ga", 0.8333, 0.1667, 0.3858], ["N", 0.1667, 0.6667, 0.3718], ["N", 0.3333, 1.0, 0.3718], ["N", 0.1667, 0.1667, 0.3718], ["N", 0.3333, 0.5, 0.3718], ["N", 0.5, 0.8333, 0.3718], ["N", 0.5, 0.3333, 0.3718], ["N", 0.6667, 0.6667, 0.3718], ["N", 0.8333, 1.0, 0.3718], ["N", 0.6667, 0.1667, 0.3718], ["N", 0.8333, 0.5, 0.3718], ["N", 0.0, 0.8333, 0.3718], ["N", 1.0, 0.3333, 0.3718], ["H", 0.3333, 1.0, 0.3495], ["H", 0.1667, 0.1667, 0.3495], ["H", 0.3333, 0.5, 0.3495], ["H", 0.5, 0.8333, 0.3495], ["H", 0.6667, 0.6667, 0.3495], ["H", 0.6667, 0.1667, 0.3495], ["H", 0.8333, 0.5, 0.3495], ["H", 0.0, 0.8333, 0.3495], ["H", 1.0, 0.3333, 0.3495], ["Ga", 0.9973, 0.5031, 0.9999], ["Ga", 0.1617, 0.8386, 0.9978], ["Ga", 0.9957, 0.006, 0.0017], ["Ga", 0.1675, 0.3371, 0.9996], ["Ga", 0.3264, 0.6661, 0.0026], ["Ga", 0.3348, 0.1698, 0.9979], ["Ga", 0.4992, 0.5049, 0.0015], ["Ga", 0.6613, 0.8356, 0.0015], ["Ga", 0.4957, 0.9977, 0.9978], ["Ga", 0.6637, 0.3329, 0.9996], ["Ga", 0.8323, 0.667, 0.0012], ["Ga", 0.8325, 0.1724, 0.0013], ["N", 0.1601, 0.6715, 0.0139], ["N", 0.3316, 0.0022, 0.0124], ["N", 0.1697, 0.1717, 0.0134], ["N", 0.3311, 0.5015, 0.0151], ["N", 0.4942, 0.8336, 0.0143], ["N", 0.499, 0.3352, 0.0132], ["N", 0.6669, 0.6713, 0.0147], ["N", 0.8273, 0.0033, 0.0149], ["N", 0.6608, 0.1649, 0.0135], ["N", 0.8297, 0.4974, 0.0143], ["N", 0.9968, 0.838, 0.0141], ["N", 0.0016, 0.3379, 0.0139], ["Ga", 0.1652, 0.6677, 0.0566], ["Ga", 0.3331, 0.0002, 0.0556], ["Ga", 0.1682, 0.1679, 0.0563], ["Ga", 0.333, 0.4999, 0.0572], ["Ga", 0.4995, 0.834, 0.0569], ["Ga", 0.4998, 0.3328, 0.0563], ["Ga", 0.667, 0.6674, 0.057], ["Ga", 0.8326, 0.0003, 0.0572], ["Ga", 0.6652, 0.1659, 0.0563], ["Ga", 0.8329, 0.4992, 0.0568], ["Ga", 0.0002, 0.8339, 0.0566], ["Ga", 0.0009, 0.3343, 0.0566], ["N", 0.0, 0.5, 0.0707], ["N", 0.1667, 0.8333, 0.0707], ["N", 0.0, 0.0, 0.0707], ["N", 0.1667, 0.3333, 0.0707], ["N", 0.3333, 0.6667, 0.0707], ["N", 0.3333, 0.1667, 0.0707], ["N", 0.5, 0.5, 0.0707], ["N", 0.6667, 0.8333, 0.0707], ["N", 0.5, 0.0, 0.0707], ["N", 0.6667, 0.3333, 0.0707], ["N", 0.8333, 0.6667, 0.0707], ["N", 0.8333, 0.1667, 0.0707], ["Ga", 0.0, 0.5, 0.1134], ["Ga", 0.1667, 0.8333, 0.1134], ["Ga", 0.0, 0.0, 0.1134], ["Ga", 0.1667, 0.3333, 0.1134], ["Ga", 0.3333, 0.6667, 0.1134], ["Ga", 0.3333, 0.1667, 0.1134], ["Ga", 0.5, 0.5, 0.1134], ["Ga", 0.6667, 0.8333, 0.1134], ["Ga", 0.5, 0.0, 0.1134], ["Ga", 0.6667, 0.3333, 0.1134], ["Ga", 0.8333, 0.6667, 0.1134], ["Ga", 0.8333, 0.1667, 0.1134], ["N", 0.1667, 0.6667, 0.1274], ["N", 0.3333, 1.0, 0.1274], ["N", 0.1667, 0.1667, 0.1274], ["N", 0.3333, 0.5, 0.1274], ["N", 0.5, 0.8333, 0.1274], ["N", 0.5, 0.3333, 0.1274], ["N", 0.6667, 0.6667, 0.1274], ["N", 0.8333, 1.0, 0.1274], ["N", 0.6667, 0.1667, 0.1274], ["N", 0.8333, 0.5, 0.1274], ["N", 0.0, 0.8333, 0.1274], ["N", 1.0, 0.3333, 0.1274], ["Ga", 0.1667, 0.6667, 0.1701], ["Ga", 0.3333, 1.0, 0.1701], ["Ga", 0.1667, 0.1667, 0.1701], ["Ga", 0.3333, 0.5, 0.1701], ["Ga", 0.5, 0.8333, 0.1701], ["Ga", 0.5, 0.3333, 0.1701], ["Ga", 0.6667, 0.6667, 0.1701], ["Ga", 0.8333, 1.0, 0.1701], ["Ga", 0.6667, 0.1667, 0.1701], ["Ga", 0.8333, 0.5, 0.1701], ["Ga", 0.0, 0.8333, 0.1701], ["Ga", 1.0, 0.3333, 0.1701], ["N", 0.0, 0.5, 0.1841], ["N", 0.1667, 0.8333, 0.1841], ["N", 0.0, 0.0, 0.1841], ["N", 0.1667, 0.3333, 0.1841], ["N", 0.3333, 0.6667, 0.1841], ["N", 0.3333, 0.1667, 0.1841], ["N", 0.5, 0.5, 0.1841], ["N", 0.6667, 0.8333, 0.1841], ["N", 0.5, 0.0, 0.1841], ["N", 0.6667, 0.3333, 0.1841], ["N", 0.8333, 0.6667, 0.1841], ["N", 0.8333, 0.1667, 0.1841], ["Ga", 0.0, 0.5, 0.2268], ["Ga", 0.1667, 0.8333, 0.2268], ["Ga", 0.0, 0.0, 0.2268], ["Ga", 0.1667, 0.3333, 0.2268], ["Ga", 0.3333, 0.6667, 0.2268], ["Ga", 0.3333, 0.1667, 0.2268], ["Ga", 0.5, 0.5, 0.2268], ["Ga", 0.6667, 0.8333, 0.2268], ["Ga", 0.5, 0.0, 0.2268], ["Ga", 0.6667, 0.3333, 0.2268], ["Ga", 0.8333, 0.6667, 0.2268], ["Ga", 0.8333, 0.1667, 0.2268], ["N", 0.1667, 0.6667, 0.2408], ["N", 0.3333, 1.0, 0.2408], ["N", 0.1667, 0.1667, 0.2408], ["N", 0.3333, 0.5, 0.2408], ["N", 0.5, 0.8333, 0.2408], ["N", 0.5, 0.3333, 0.2408], ["N", 0.6667, 0.6667, 0.2408], ["N", 0.8333, 1.0, 0.2408], ["N", 0.6667, 0.1667, 0.2408], ["N", 0.8333, 0.5, 0.2408], ["N", 0.0, 0.8333, 0.2408], ["N", 1.0, 0.3333, 0.2408], ["H", 0.3333, 1.0, 0.2631], ["H", 0.1667, 0.1667, 0.2631], ["H", 0.3333, 0.5, 0.2631], ["H", 0.5, 0.8333, 0.2631], ["H", 0.6667, 0.6667, 0.2631], ["H", 0.6667, 0.1667, 0.2631], ["H", 0.8333, 0.5, 0.2631], ["H", 0.0, 0.8333, 0.2631], ["H", 1.0, 0.3333, 0.2631], ["O", 0.839, 0.1972, 0.9609], ["Y", 0.8627, 0.7684, 0.7534], ["Y", 0.8879, 0.8669, 0.8725], ["O", 0.5065, 0.5204, 0.9619], ["Y", 0.5687, 0.348, 0.804], ["O", 0.3493, 0.946, 0.7726], ["Y", 0.3174, 0.2002, 0.8636], ["O", 0.203, 0.8693, 0.6522], ["O", 0.1915, 0.3354, 0.6532], ["O", 0.01, 0.7076, 0.7753], ["O", 0.2548, 0.0051, 0.8975], ["O", 0.856, 0.3052, 0.7087], ["O", 0.3211, 0.5372, 0.9098], ["Nb", 0.3738, 0.5067, 0.6781], ["Y", 0.2151, 0.8206, 0.8752], ["O", 0.073, 0.0192, 0.8452], ["O", 0.3362, 0.8709, 0.703], ["O", 0.1902, 0.2124, 0.9056], ["Y", 0.6838, 0.6813, 0.9373], ["O", 0.4508, 0.2834, 0.7597], ["O", 0.1034, 0.978, 0.759], ["Y", 0.8553, 0.1084, 0.7331], ["O", 0.2856, 0.4311, 0.7617], ["Y", 0.4658, 0.104, 0.9224], ["O", 0.3562, 0.3699, 0.7054], ["O", 0.495, 0.5016, 0.6511], ["O", 0.8497, 0.9144, 0.7209], ["O", 0.7264, 0.9452, 0.8322], ["O", 0.1003, 0.5009, 0.7937], ["Y", 0.8209, 0.0193, 0.9358], ["O", 0.5123, 0.6541, 0.7022], ["O", 0.2965, 0.6521, 0.9626], ["Y", 0.9227, 0.6796, 0.8199], ["O", 0.9857, 0.2631, 0.834], ["O", 0.9897, 0.0483, 0.9632], ["O", 0.9688, 0.9702, 0.6539], ["O", 0.6768, 0.2446, 0.783], ["Y", 0.6604, 0.9957, 0.8726], ["O", 0.5762, 0.7395, 0.7617], ["Nb", 0.1694, 0.5069, 0.9352], ["O", 0.3992, 0.1402, 0.8264], ["O", 0.0002, 0.5131, 0.6537], ["Nb", 0.3534, 0.0317, 0.6786], ["O", 0.6629, 0.5647, 0.7835], ["O", 0.1826, 0.6758, 0.9131], ["O", 0.819, 0.4712, 0.9108], ["O", 0.1384, 0.852, 0.9582], ["O", 0.7925, 0.4512, 0.8301], ["O", 0.319, 0.1517, 0.6527], ["Y", 0.5257, 0.1306, 0.7499], ["O", 0.6955, 0.333, 0.6559], ["Y", 0.769, 0.7954, 0.6796], ["Y", 0.4582, 0.5715, 0.8663], ["Y", 0.1327, 0.0261, 0.9344], ["O", 0.869, 0.8406, 0.7991], ["Y", 0.221, 0.3983, 0.81], ["O", 0.8759, 0.0623, 0.8888], ["O", 0.4019, 0.6451, 0.8231], ["O", 0.5728, 0.5415, 0.9023], ["O", 0.4885, 0.0209, 0.6515], ["O", 0.6518, 0.8399, 0.9604], ["O", 0.6298, 0.0241, 0.7252], ["O", 0.7025, 0.1694, 0.9088], ["Y", 0.6761, 0.1446, 0.6778], ["O", 0.2203, 0.0378, 0.7064], ["O", 0.7326, 0.6042, 0.7182], ["O", 0.4848, 0.9756, 0.9574], ["Y", 0.134, 0.1328, 0.6771], ["Y", 0.1867, 0.6896, 0.6747], ["Y", 0.0179, 0.3472, 0.6761], ["Y", 0.8244, 0.5139, 0.6869], ["Y", 0.4482, 0.7977, 0.9302], ["O", 0.332, 0.6356, 0.6515], ["O", 0.2702, 0.6921, 0.7502], ["Y", 0.6856, 0.4699, 0.8732], ["O", 0.3413, 0.1749, 0.9563], ["O", 0.9818, 0.7251, 0.875], ["Y", 0.2132, 0.0022, 0.803], ["O", 0.0673, 0.2253, 0.7139], ["O", 0.8567, 0.1747, 0.6524], ["Y", 0.2259, 0.2078, 0.7468], ["O", 0.6579, 0.8615, 0.6535], ["O", 0.6293, 0.8251, 0.9016], ["O", 0.9932, 0.4984, 0.9581], ["O", 0.0043, 0.3683, 0.9134], ["Y", 0.0585, 0.2658, 0.8793], ["O", 0.4468, 0.9224, 0.8916], ["O", 0.2604, 0.3789, 0.8566], ["Y", 0.2744, 0.7244, 0.7968], ["Y", 0.8807, 0.3353, 0.804], ["Y", 0.4778, 0.7998, 0.7279], ["Y", 0.3852, 0.3708, 0.929], ["Y", 0.6376, 0.7354, 0.8071], ["O", 0.4903, 0.2779, 0.8967], ["Y", 0.1288, 0.4713, 0.7437], ["O", 0.9323, 0.1993, 0.7748], ["O", 0.6666, 0.3091, 0.9584], ["O", 0.8257, 0.6419, 0.9619], ["Y", 0.9858, 0.6812, 0.929], ["O", 0.9064, 0.8493, 0.9196], ["O", 0.1745, 0.7998, 0.8274], ["Nb", 0.8106, 0.3246, 0.9338], ["O", 0.5049, 0.1622, 0.7015], ["O", 0.0309, 0.6572, 0.7092], ["O", 0.8232, 0.6575, 0.6547], ["O", 0.5033, 0.4148, 0.8443], ["Y", 0.1709, 0.8348, 0.7381], ["O", 0.2099, 0.5203, 0.6992], ["O", 0.1879, 0.3731, 0.9589], ["Y", 0.9495, 0.0651, 0.8108], ["O", 0.7221, 0.6779, 0.8497], ["O", 0.1822, 0.1927, 0.797], ["Y", 0.5271, 0.5177, 0.7422]]}, "structure_after_r2scan": {"lattice_angstrom": [[9.567, 5.524, 0.0], [-9.567, 5.524, 0.0], [0.0, 0.0, 45.801]], "sites_fractional": [["Ga", 0.9978, 0.5, 0.6123], ["Ga", 0.1698, 0.8379, 0.6123], ["Ga", 0.9914, 0.9901, 0.6135], ["Ga", 0.1713, 0.333, 0.6115], ["Ga", 0.3351, 0.6627, 0.6125], ["Ga", 0.3338, 0.1652, 0.6118], ["Ga", 0.5035, 0.5009, 0.6116], ["Ga", 0.6633, 0.836, 0.6143], ["Ga", 0.4975, 0.9981, 0.6113], ["Ga", 0.6697, 0.3297, 0.6151], ["Ga", 0.8325, 0.662, 0.6132], ["Ga", 0.8355, 0.1626, 0.6118], ["N", 0.1678, 0.6671, 0.5995], ["N", 0.334, 0.0013, 0.5973], ["N", 0.1629, 0.161, 0.5994], ["N", 0.3354, 0.4979, 0.5976], ["N", 0.4966, 0.8313, 0.5986], ["N", 0.503, 0.332, 0.5997], ["N", 0.6685, 0.6697, 0.5992], ["N", 0.8318, 0.9965, 0.5979], ["N", 0.6679, 0.164, 0.5988], ["N", 0.8313, 0.4963, 0.5985], ["N", 0.9996, 0.8291, 0.5989], ["N", 0.0032, 0.3345, 0.5991], ["Ga", 0.1669, 0.667, 0.5565], ["Ga", 0.3334, 0.0001, 0.5554], ["Ga", 0.1656, 0.1653, 0.5563], ["Ga", 0.3337, 0.5, 0.5555], ["Ga", 0.5001, 0.8331, 0.5561], ["Ga", 0.5012, 0.3332, 0.5565], ["Ga", 0.6675, 0.668, 0.5565], ["Ga", 0.833, 0.9991, 0.5559], ["Ga", 0.667, 0.1669, 0.5563], ["Ga", 0.8326, 0.4995, 0.5562], ["Ga", 0.9997, 0.8327, 0.5563], ["Ga", 0.0004, 0.3337, 0.5561], ["N", 0.0, 0.5, 0.5419], ["N", 0.1667, 0.8333, 0.5419], ["N", 0.0, 0.0, 0.5419], ["N", 0.1667, 0.3333, 0.5419], ["N", 0.3333, 0.6667, 0.5419], ["N", 0.3333, 0.1667, 0.5419], ["N", 0.5, 0.5, 0.5419], ["N", 0.6667, 0.8333, 0.5419], ["N", 0.5, 0.0, 0.5419], ["N", 0.6667, 0.3333, 0.5419], ["N", 0.8333, 0.6667, 0.5419], ["N", 0.8333, 0.1667, 0.5419], ["Ga", 0.0, 0.5, 0.4992], ["Ga", 0.1667, 0.8333, 0.4992], ["Ga", 0.0, 0.0, 0.4992], ["Ga", 0.1667, 0.3333, 0.4992], ["Ga", 0.3333, 0.6667, 0.4992], ["Ga", 0.3333, 0.1667, 0.4992], ["Ga", 0.5, 0.5, 0.4992], ["Ga", 0.6667, 0.8333, 0.4992], ["Ga", 0.5, 0.0, 0.4992], ["Ga", 0.6667, 0.3333, 0.4992], ["Ga", 0.8333, 0.6667, 0.4992], ["Ga", 0.8333, 0.1667, 0.4992], ["N", 0.1667, 0.6667, 0.4852], ["N", 0.3333, 1.0, 0.4852], ["N", 0.1667, 0.1667, 0.4852], ["N", 0.3333, 0.5, 0.4852], ["N", 0.5, 0.8333, 0.4852], ["N", 0.5, 0.3333, 0.4852], ["N", 0.6667, 0.6667, 0.4852], ["N", 0.8333, 1.0, 0.4852], ["N", 0.6667, 0.1667, 0.4852], ["N", 0.8333, 0.5, 0.4852], ["N", 0.0, 0.8333, 0.4852], ["N", 1.0, 0.3333, 0.4852], ["Ga", 0.1667, 0.6667, 0.4425], ["Ga", 0.3333, 1.0, 0.4425], ["Ga", 0.1667, 0.1667, 0.4425], ["Ga", 0.3333, 0.5, 0.4425], ["Ga", 0.5, 0.8333, 0.4425], ["Ga", 0.5, 0.3333, 0.4425], ["Ga", 0.6667, 0.6667, 0.4425], ["Ga", 0.8333, 1.0, 0.4425], ["Ga", 0.6667, 0.1667, 0.4425], ["Ga", 0.8333, 0.5, 0.4425], ["Ga", 0.0, 0.8333, 0.4425], ["Ga", 1.0, 0.3333, 0.4425], ["N", 0.0, 0.5, 0.4285], ["N", 0.1667, 0.8333, 0.4285], ["N", 0.0, 0.0, 0.4285], ["N", 0.1667, 0.3333, 0.4285], ["N", 0.3333, 0.6667, 0.4285], ["N", 0.3333, 0.1667, 0.4285], ["N", 0.5, 0.5, 0.4285], ["N", 0.6667, 0.8333, 0.4285], ["N", 0.5, 0.0, 0.4285], ["N", 0.6667, 0.3333, 0.4285], ["N", 0.8333, 0.6667, 0.4285], ["N", 0.8333, 0.1667, 0.4285], ["Ga", 0.0, 0.5, 0.3858], ["Ga", 0.1667, 0.8333, 0.3858], ["Ga", 0.0, 0.0, 0.3858], ["Ga", 0.1667, 0.3333, 0.3858], ["Ga", 0.3333, 0.6667, 0.3858], ["Ga", 0.3333, 0.1667, 0.3858], ["Ga", 0.5, 0.5, 0.3858], ["Ga", 0.6667, 0.8333, 0.3858], ["Ga", 0.5, 0.0, 0.3858], ["Ga", 0.6667, 0.3333, 0.3858], ["Ga", 0.8333, 0.6667, 0.3858], ["Ga", 0.8333, 0.1667, 0.3858], ["N", 0.1667, 0.6667, 0.3718], ["N", 0.3333, 1.0, 0.3718], ["N", 0.1667, 0.1667, 0.3718], ["N", 0.3333, 0.5, 0.3718], ["N", 0.5, 0.8333, 0.3718], ["N", 0.5, 0.3333, 0.3718], ["N", 0.6667, 0.6667, 0.3718], ["N", 0.8333, 1.0, 0.3718], ["N", 0.6667, 0.1667, 0.3718], ["N", 0.8333, 0.5, 0.3718], ["N", 0.0, 0.8333, 0.3718], ["N", 1.0, 0.3333, 0.3718], ["H", 0.3333, 1.0, 0.3495], ["H", 0.1667, 0.1667, 0.3495], ["H", 0.3333, 0.5, 0.3495], ["H", 0.5, 0.8333, 0.3495], ["H", 0.6667, 0.6667, 0.3495], ["H", 0.6667, 0.1667, 0.3495], ["H", 0.8333, 0.5, 0.3495], ["H", 0.0, 0.8333, 0.3495], ["H", 1.0, 0.3333, 0.3495], ["Ga", 0.0004, 0.5014, 1.0], ["Ga", 0.1651, 0.8372, 0.9975], ["Ga", 0.9996, 0.0041, 0.0015], ["Ga", 0.1708, 0.3358, 0.9995], ["Ga", 0.3297, 0.6648, 0.0027], ["Ga", 0.3376, 0.1681, 0.9976], ["Ga", 0.5025, 0.5042, 0.001], ["Ga", 0.6654, 0.8347, 0.0016], ["Ga", 0.499, 0.9967, 0.998], ["Ga", 0.6665, 0.331, 0.9995], ["Ga", 0.836, 0.6655, 0.0011], ["Ga", 0.8354, 0.1712, 0.0013], ["N", 0.1633, 0.6702, 0.0137], ["N", 0.3344, 0.0011, 0.0124], ["N", 0.1727, 0.1704, 0.0133], ["N", 0.3346, 0.5005, 0.015], ["N", 0.4977, 0.8325, 0.0143], ["N", 0.5018, 0.3341, 0.0129], ["N", 0.6702, 0.6699, 0.0146], ["N", 0.8318, 0.0028, 0.0147], ["N", 0.664, 0.1638, 0.0136], ["N", 0.8325, 0.4956, 0.0142], ["N", 0.0004, 0.8365, 0.014], ["N", 0.0048, 0.3369, 0.0139], ["Ga", 0.1655, 0.6677, 0.0565], ["Ga", 0.3334, 0.0001, 0.0555], ["Ga", 0.1685, 0.1679, 0.0562], ["Ga", 0.3333, 0.4996, 0.0571], ["Ga", 0.4999, 0.834, 0.0569], ["Ga", 0.5, 0.3328, 0.0561], ["Ga", 0.6674, 0.6672, 0.0569], ["Ga", 0.8331, 0.0004, 0.0571], ["Ga", 0.6656, 0.1658, 0.0563], ["Ga", 0.8331, 0.4989, 0.0567], ["Ga", 0.0006, 0.8338, 0.0565], ["Ga", 0.0013, 0.3343, 0.0566], ["N", 0.0, 0.5, 0.0707], ["N", 0.1667, 0.8333, 0.0707], ["N", 0.0, 0.0, 0.0707], ["N", 0.1667, 0.3333, 0.0707], ["N", 0.3333, 0.6667, 0.0707], ["N", 0.3333, 0.1667, 0.0707], ["N", 0.5, 0.5, 0.0707], ["N", 0.6667, 0.8333, 0.0707], ["N", 0.5, 0.0, 0.0707], ["N", 0.6667, 0.3333, 0.0707], ["N", 0.8333, 0.6667, 0.0707], ["N", 0.8333, 0.1667, 0.0707], ["Ga", 0.0, 0.5, 0.1134], ["Ga", 0.1667, 0.8333, 0.1134], ["Ga", 0.0, 0.0, 0.1134], ["Ga", 0.1667, 0.3333, 0.1134], ["Ga", 0.3333, 0.6667, 0.1134], ["Ga", 0.3333, 0.1667, 0.1134], ["Ga", 0.5, 0.5, 0.1134], ["Ga", 0.6667, 0.8333, 0.1134], ["Ga", 0.5, 0.0, 0.1134], ["Ga", 0.6667, 0.3333, 0.1134], ["Ga", 0.8333, 0.6667, 0.1134], ["Ga", 0.8333, 0.1667, 0.1134], ["N", 0.1667, 0.6667, 0.1274], ["N", 0.3333, 1.0, 0.1274], ["N", 0.1667, 0.1667, 0.1274], ["N", 0.3333, 0.5, 0.1274], ["N", 0.5, 0.8333, 0.1274], ["N", 0.5, 0.3333, 0.1274], ["N", 0.6667, 0.6667, 0.1274], ["N", 0.8333, 1.0, 0.1274], ["N", 0.6667, 0.1667, 0.1274], ["N", 0.8333, 0.5, 0.1274], ["N", 0.0, 0.8333, 0.1274], ["N", 1.0, 0.3333, 0.1274], ["Ga", 0.1667, 0.6667, 0.1701], ["Ga", 0.3333, 1.0, 0.1701], ["Ga", 0.1667, 0.1667, 0.1701], ["Ga", 0.3333, 0.5, 0.1701], ["Ga", 0.5, 0.8333, 0.1701], ["Ga", 0.5, 0.3333, 0.1701], ["Ga", 0.6667, 0.6667, 0.1701], ["Ga", 0.8333, 1.0, 0.1701], ["Ga", 0.6667, 0.1667, 0.1701], ["Ga", 0.8333, 0.5, 0.1701], ["Ga", 0.0, 0.8333, 0.1701], ["Ga", 1.0, 0.3333, 0.1701], ["N", 0.0, 0.5, 0.1841], ["N", 0.1667, 0.8333, 0.1841], ["N", 0.0, 0.0, 0.1841], ["N", 0.1667, 0.3333, 0.1841], ["N", 0.3333, 0.6667, 0.1841], ["N", 0.3333, 0.1667, 0.1841], ["N", 0.5, 0.5, 0.1841], ["N", 0.6667, 0.8333, 0.1841], ["N", 0.5, 0.0, 0.1841], ["N", 0.6667, 0.3333, 0.1841], ["N", 0.8333, 0.6667, 0.1841], ["N", 0.8333, 0.1667, 0.1841], ["Ga", 0.0, 0.5, 0.2268], ["Ga", 0.1667, 0.8333, 0.2268], ["Ga", 0.0, 0.0, 0.2268], ["Ga", 0.1667, 0.3333, 0.2268], ["Ga", 0.3333, 0.6667, 0.2268], ["Ga", 0.3333, 0.1667, 0.2268], ["Ga", 0.5, 0.5, 0.2268], ["Ga", 0.6667, 0.8333, 0.2268], ["Ga", 0.5, 0.0, 0.2268], ["Ga", 0.6667, 0.3333, 0.2268], ["Ga", 0.8333, 0.6667, 0.2268], ["Ga", 0.8333, 0.1667, 0.2268], ["N", 0.1667, 0.6667, 0.2408], ["N", 0.3333, 1.0, 0.2408], ["N", 0.1667, 0.1667, 0.2408], ["N", 0.3333, 0.5, 0.2408], ["N", 0.5, 0.8333, 0.2408], ["N", 0.5, 0.3333, 0.2408], ["N", 0.6667, 0.6667, 0.2408], ["N", 0.8333, 1.0, 0.2408], ["N", 0.6667, 0.1667, 0.2408], ["N", 0.8333, 0.5, 0.2408], ["N", 0.0, 0.8333, 0.2408], ["N", 1.0, 0.3333, 0.2408], ["H", 0.3333, 1.0, 0.2631], ["H", 0.1667, 0.1667, 0.2631], ["H", 0.3333, 0.5, 0.2631], ["H", 0.5, 0.8333, 0.2631], ["H", 0.6667, 0.6667, 0.2631], ["H", 0.6667, 0.1667, 0.2631], ["H", 0.8333, 0.5, 0.2631], ["H", 0.0, 0.8333, 0.2631], ["H", 1.0, 0.3333, 0.2631], ["O", 0.8446, 0.1925, 0.961], ["Y", 0.8453, 0.7249, 0.7508], ["Y", 0.8848, 0.8567, 0.8711], ["O", 0.5133, 0.5201, 0.9614], ["Y", 0.5813, 0.3503, 0.803], ["O", 0.3583, 0.9387, 0.7702], ["Y", 0.3427, 0.2059, 0.8634], ["O", 0.2004, 0.8612, 0.6524], ["O", 0.1877, 0.3331, 0.6528], ["O", 0.9993, 0.6984, 0.7771], ["O", 0.2675, 0.0051, 0.8956], ["O", 0.8481, 0.3083, 0.707], ["O", 0.3222, 0.5239, 0.9092], ["Nb", 0.3618, 0.502, 0.678], ["Y", 0.2295, 0.8161, 0.8747], ["O", 0.0414, 0.9337, 0.8348], ["O", 0.3302, 0.8623, 0.7033], ["O", 0.1999, 0.2073, 0.9045], ["Y", 0.6937, 0.6808, 0.937], ["O", 0.4466, 0.2642, 0.7591], ["O", 0.1142, 0.9746, 0.7618], ["Y", 0.8502, 0.0716, 0.7355], ["O", 0.2849, 0.4139, 0.7613], ["Y", 0.4763, 0.1029, 0.9222], ["O", 0.3387, 0.35, 0.703], ["O", 0.4907, 0.5053, 0.6518], ["O", 0.8407, 0.8829, 0.7204], ["O", 0.745, 0.9243, 0.837], ["O", 0.1079, 0.4917, 0.7939], ["Y", 0.8304, 0.017, 0.9356], ["O", 0.4891, 0.6327, 0.7066], ["O", 0.3049, 0.6495, 0.9627], ["Y", 0.9549, 0.6897, 0.8231], ["O", 0.9884, 0.2475, 0.834], ["O", 0.9969, 0.0391, 0.9625], ["O", 0.9715, 0.9668, 0.6536], ["O", 0.6898, 0.2489, 0.7818], ["Y", 0.6737, 0.9951, 0.8733], ["O", 0.5168, 0.7772, 0.7735], ["Nb", 0.1763, 0.5045, 0.9354], ["O", 0.4218, 0.1436, 0.8264], ["O", 0.9967, 0.505, 0.6534], ["Nb", 0.35, 0.0234, 0.6786], ["O", 0.6395, 0.5586, 0.7786], ["O", 0.1935, 0.6717, 0.9133], ["O", 0.8236, 0.4686, 0.9115], ["O", 0.1471, 0.8494, 0.9577], ["O", 0.8037, 0.4479, 0.8297], ["O", 0.3195, 0.1456, 0.6525], ["Y", 0.5361, 0.1239, 0.7493], ["O", 0.6899, 0.32, 0.6546], ["Y", 0.7771, 0.7893, 0.6772], ["Y", 0.4559, 0.5586, 0.8661], ["Y", 0.1399, 0.0209, 0.9329], ["O", 0.8323, 0.8546, 0.7848], ["Y", 0.2233, 0.3862, 0.81], ["O", 0.8926, 0.0607, 0.8889], ["O", 0.402, 0.6235, 0.8251], ["O", 0.5863, 0.5458, 0.901], ["O", 0.4854, 0.0127, 0.6516], ["O", 0.6606, 0.839, 0.9608], ["O", 0.6352, 0.0143, 0.7239], ["O", 0.7133, 0.1683, 0.9086], ["Y", 0.6736, 0.1329, 0.678], ["O", 0.2181, 0.0335, 0.7066], ["O", 0.7095, 0.5707, 0.716], ["O", 0.4916, 0.9748, 0.9577], ["Y", 0.1387, 0.1337, 0.6767], ["Y", 0.1719, 0.6803, 0.6764], ["Y", 0.0076, 0.3352, 0.6761], ["Y", 0.8135, 0.4962, 0.6856], ["Y", 0.4591, 0.7975, 0.9311], ["O", 0.3244, 0.633, 0.6525], ["O", 0.2464, 0.6724, 0.7483], ["Y", 0.7027, 0.4733, 0.8721], ["O", 0.3466, 0.1726, 0.9559], ["O", 0.9957, 0.7141, 0.8758], ["Y", 0.2368, 0.9974, 0.8029], ["O", 0.0522, 0.2052, 0.714], ["O", 0.8514, 0.1642, 0.6517], ["Y", 0.2183, 0.1875, 0.7471], ["O", 0.657, 0.8514, 0.6537], ["O", 0.6463, 0.8308, 0.9034], ["O", 0.9995, 0.495, 0.9582], ["O", 0.0098, 0.3654, 0.9136], ["Y", 0.0678, 0.2669, 0.8797], ["O", 0.4589, 0.9193, 0.8922], ["O", 0.2663, 0.3637, 0.8562], ["Y", 0.3072, 0.7208, 0.794], ["Y", 0.891, 0.3317, 0.8044], ["Y", 0.4633, 0.7927, 0.7292], ["Y", 0.3939, 0.3681, 0.9289], ["Y", 0.6348, 0.7311, 0.8058], ["O", 0.5036, 0.28, 0.8969], ["Y", 0.1202, 0.4457, 0.7446], ["O", 0.9514, 0.2009, 0.7734], ["O", 0.6729, 0.3056, 0.9585], ["O", 0.8351, 0.6428, 0.9618], ["Y", 0.994, 0.6784, 0.9284], ["O", 0.9157, 0.8419, 0.9185], ["O", 0.2058, 0.7956, 0.827], ["Nb", 0.819, 0.3232, 0.9341], ["O", 0.5036, 0.1522, 0.7016], ["O", 0.0125, 0.6669, 0.709], ["O", 0.8218, 0.6465, 0.6531], ["O", 0.5163, 0.4143, 0.844], ["Y", 0.1653, 0.8265, 0.7392], ["O", 0.1935, 0.5056, 0.6992], ["O", 0.1943, 0.3694, 0.9589], ["Y", 0.9562, 0.047, 0.8081], ["O", 0.7482, 0.671, 0.8457], ["O", 0.1922, 0.181, 0.8006], ["Y", 0.5069, 0.4763, 0.7381]]}, "definitions": "The barrier for holes is the channel's valence edge less the insulator's, and that for electrons is the insulator's conduction edge less the channel's. By our own rule, the glass's valence edge passes over one filled level for every 20 anions, which in oxides usually puts it 0.2 to 0.7 eV under the highest, and with nitrogen can put it further. Its conduction edge passes over up to as many empty levels that are spread over fewer than ten atoms.", "run_times": ["r²SCAN and HSE06 on the channel's crystal (4 atoms): 11 s on 16 vCPUs (Intel Xeon).", "melt, quench and vibrations of the glass with PET-MAD, 6 runs (99 atoms): 1,892 to 1,961 s each on 4 vCPUs (AMD EPYC).", "r²SCAN relaxation of the glass in the DFT code, 6 runs (99 atoms): 139 to 394 s each on 16 vCPUs (AMD EPYC).", "levels of the glass in the DFT code, once with HSE06 and twice with dielectric-dependent PBE0, 6 runs (99 atoms): 186 to 513 s each on 16 vCPUs (AMD EPYC).", "melt and quench of the insulator on the channel with PET-MAD, 10 runs (281 atoms): 784 to 1,412 s each on 16 vCPUs (AMD EPYC, Intel Xeon).", "r²SCAN relaxation of the stack in the DFT code, 10 runs (371 atoms): 398 to 1,115 s each on 16 vCPUs (AMD EPYC, Intel Xeon)."]}